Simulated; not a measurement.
{"formula": "FeIr", "space_group": "I4_1/amd", "property": "Mössbauer parameters", "of": {"nucleus": "193Ir"}, "method": {"name": "r²SCAN", "program": "dft", "known_error": "These runs use the DFT code's usual PAW data, as the ground state did."}, "notes": ["The hyperfine field rests on the calculated magnetic order, leaves out its orbital and dipolar parts, which can be as large, and isn't given as a value. It has hardly been tested at this nucleus, and may be several times off.", "Spin–orbit coupling is left out, which can move the gradients at and beside Ir. In our tests it moved some heavy elements' by next to nothing, and Bi's in Bi₂Se₃ by over half.", "The gradients are those of the magnetic state, whose order, uneven filling of the orbitals or slight distortion can give a site a gradient or an asymmetry that the structure's symmetry forbids.", "The remaining notes are on the crystal's structure and ground state.", "r²SCAN puts the magnetic metals Cr, Fe and Co too low in energy beside many of their compounds, so one that has been made can seem unstable, most of all where that element is among its competing phases.", "r²SCAN can give a metal moments that are too large, or that the real one lacks, and can choose the wrong order."], "caution": "The crystal's structure or ground state is in some doubt; see the notes after the results.", "structure": {"origin_choice": 2, "cell": {"a": 3.683, "c": 7.801}, "sites": [["Fe", "4a", 0, 0.75, 0.125], ["Ir", "4b", 0, 0.25, 0.375]], "relaxed_in": "r²SCAN", "starting_structure": "a calculated one from the Alexandria database"}, "values": {"sites": {"Ir": {"isomer_shift_mm_per_s": 0.69, "quadrupole_splitting_mm_per_s": -1.06, "Vzz_1e21_V_per_m2": -6.57, "asymmetry": 0.55, "Vzz_axis": "along c", "contact_hyperfine_field_T": null}}}, "ground_state": {"method": "r²SCAN", "program": "dft", "energy_above_hull_meV_per_atom": 104, "magnetic_order": "antiferromagnetic"}, "notes_on_the_results": {"notes": ["The parameters are for atoms at rest. Velocities are for the γ ray of 73 keV. The splitting has the sign of eQVzz, for the ground level's tabulated quadrupole moment Q of +751 mb (Stone, IAEA, INDC(NDS)-0833, 2021).", "At Ir the calculation gives a contact hyperfine field of size 26.8 T.", "By Löwdin's projections in the DFT code, Ir's d orbitals hold 8.04 electrons, and dxy + dx²−y² − (dxz + dyz)/2 − dz² is +0.07, with z along the axis of Vzz. These counts move charge from anions to cations, so they compare only between sites with like neighbours, and to about 0.03 electron. A positive imbalance makes Vzz more positive, but uneven p orbitals, which aren't counted, often outweigh it.", "The isomer shift is against Ir metal, from the density at the nucleus by a straight line that is fitted to the measured shifts of 7 sites. So few sites make the known error itself unsure, and five of them are complex ions, which we calculated in salts of our own choice.", "The remaining notes are on the crystal's structure and ground state.", "The crystal lies 104 meV per atom above another structure of this formula, one built by analogy with a form of FeRh, in space group Pm-3m.", "In its magnetic order, a distortion strains the crystal by up to 1.1% and shifts atoms by up to 0.02 Å, which is averaged out in the structure that is given."]}, "run_times": {"this_property": ["r²SCAN single point with electric field gradients (8 atoms, 3,888 k-points, spin-polarised): 2.2 min on 16 vCPUs (Intel Xeon).", "r²SCAN single point with electric field gradients on a coarser k-mesh as a check (8 atoms, 1,944 k-points, spin-polarised): 48 s on 16 vCPUs (Intel Xeon).", "r²SCAN single point (8 atoms, 882 k-points, spin-polarised): 64 s on 16 vCPUs (Intel Xeon).", "Together these used 65 vCPU-minutes."]}}